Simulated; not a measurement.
{"formula": "Li2S·5H2O", "space_group": "Cmcm", "property": "electric field gradients and quadrupole couplings", "method": {"name": "r²SCAN+rVV10", "program": "dft", "known_error": "In our tests on 74 crystals, 83 quadrupole couplings of various elements lay typically 10% from the measured ones, and within 25% four times in five, though small ones can be far off."}, "notes": ["The gradients are for atoms at rest. Vzz is the tensor's principal value of largest size. A coupling is the size of eQVzz/h, for the isotope's tabulated quadrupole moment Q (Stone, IAEA, INDC(NDS)-0833, 2021). A site's number counts its element's sites in the structure's order.", "Our tests had no ²H. Where water or a CH₃, NH₃ or NH₄ group turns, a measured coupling is an average, and can be far smaller.", "The remaining notes are on the crystal's structure and ground state.", "The gap in r²SCAN+rVV10 is typically 20 to 30% too narrow, by our tests."], "caution": "Some of these results are doubtful; see the notes after them.", "structure": {"cell": {"a": 6.028, "b": 11.544, "c": 8.246}, "sites": [["Li", "4a", 0, 0, 0], ["Li", "4c", 0, 0.4434, 0.25], ["O", "4c", 0, 0.0767, 0.25], ["O", "16h", 0.2426, 0.391, 0.0801], ["H", "8g", 0.1316, 0.1264, 0.25], ["H", "16h", 0.1723, 0.3664, 0.5221], ["H", "16h", 0.1844, 0.1785, 0.6241], ["S", "4c", 0, 0.6782, 0.25]], "relaxed_in": "r²SCAN+rVV10", "starting_structure": "a guess, made by putting other elements into another crystal's structure, and relaxing or resizing it with learned potentials"}, "values": {"sites": {"Li1": {"Vzz_1e21_V_per_m2": 0.083, "asymmetry": 0.34, "Vzz_axis": "at 72° to its shortest bond (to O)", "isotope": "7Li", "quadrupole_coupling_size_MHz": 0.081, "highest_NQR_line_MHz": 0.041}, "Li2": {"Vzz_1e21_V_per_m2": 0.137, "asymmetry": 0.26, "Vzz_axis": "along b", "isotope": "7Li", "quadrupole_coupling_size_MHz": 0.132, "highest_NQR_line_MHz": 0.067}, "O1": {"Vzz_1e21_V_per_m2": -13.4, "asymmetry": 0.9, "isotope": "17O", "quadrupole_coupling_size_MHz": 8.27, "highest_NQR_line_MHz": 2.22}, "O2": {"Vzz_1e21_V_per_m2": -13.1, "asymmetry": 0.84, "isotope": "17O", "quadrupole_coupling_size_MHz": 8.1, "highest_NQR_line_MHz": 2.2}, "H1": {"Vzz_1e21_V_per_m2": 3.63, "asymmetry": 0.09, "isotope": "2H", "quadrupole_coupling_size_MHz": 0.251, "highest_NQR_line_MHz": 0.194}, "H2": {"Vzz_1e21_V_per_m2": 3.34, "asymmetry": 0.11, "isotope": "2H", "quadrupole_coupling_size_MHz": 0.231, "highest_NQR_line_MHz": 0.179}, "H3": {"Vzz_1e21_V_per_m2": 3.38, "asymmetry": 0.12, "isotope": "2H", "quadrupole_coupling_size_MHz": 0.233, "highest_NQR_line_MHz": 0.182}, "S": {"Vzz_1e21_V_per_m2": -1.14, "asymmetry": 0.26, "isotope": "33S", "quadrupole_coupling_size_MHz": 1.91, "highest_NQR_line_MHz": 0.965}}}, "ground_state": {"method": "r²SCAN+rVV10", "program": "dft", "energy_above_hull_meV_per_atom": 0, "magnetic_order": "none"}, "notes_on_the_results": {"notes": ["Where the asymmetry is near 1, Vzz's sign and axis say little."]}, "run_times": {"this_property": ["r²SCAN+rVV10 single point with electric field gradients (36 atoms, 144 k-points): 15 s on 16 vCPUs (Intel Xeon)."]}}